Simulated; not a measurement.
{"material": "Mg on ZnO(000-1)", "family": "contacts to zinc oxide and gallium oxide", "design": {"semiconductor": "ZnO", "face": "(000-1)", "contact": "Mg"}, "name": "Mg on ZnO(000-1)", "semiconductor": "ZnO", "semiconductor_face": "(000-1)", "contact": "Mg", "contact_structure": "hcp", "contact_space_group": "P6_3/mmc", "spin": "none, so any magnetic order is left out", "terminating_element": null, "segregated_element": null, "method": "Periodic cells of alternating semiconductor and contact, each with two interfaces and its own orientation of the contact, which takes the strain. The learned potential PET-MAD chose each cell's endings and arrangement. Our DFT code then relaxed all but the semiconductor's middle in r²SCAN (PAW, 480 eV). A barrier joins r²SCAN's Fermi level to the bulk's HSE06 band edges through the electrostatic potential in that middle, with spin–orbit coupling in the valence edge. It is the named face's, and the interface energy is the mean of that face's and the opposite one's. The interface energy is against the bulk semiconductor and the strained contact, whose strain energy is the learned potential's, at the chemical potentials given, which are in the middle of any range that is left free, and against the pure element for any added atoms. That with no reservoir has each cell at the potentials that favour it least, of those that the two crystals allow. A relaxation has settled once its forces are under 0.12 eV/Å and the next step promises under 0.03 eV, or once they are under 0.35 eV/Å and two steps have gained under 0.03 eV.", "check_against_measurements": {"summary": "This method failed its comparison with measurements on such contacts. Against published electron barriers of 28 contacts on ZnO and β-Ga₂O₃, it was 0.57 eV off (root mean square), and 0.28 eV too low on average. The difference between two contacts was 0.75 eV off, which is worse than the 0.25 eV of predicting none, as it makes barriers vary with the metal far more than measured ones do. Compounds and interface energies are unchecked. That comparison came before the search was made to favour stoichiometric faces, and a rerun of most of its cases was still worse than predicting none. The calculated gaps of ZnO and β-Ga₂O₃ are only 2.50 and 4.19 eV, against a measured 3.35 (as quoted in Allen's thesis, University of Canterbury, 2008) and 4.88 (as quoted by Mock et al., Physical Review B 96, 245205, 2017), so hole barriers are probably too low. So these values are this method's, and aren't known to be a real contact's.", "properties": {}}, "notes": ["on this polar face the barrier is rough, as the potential's slope in the semiconductor's middle is followed in a straight line to the face", "every interface is clean and at 0 K; the search lets the outer 3 to 4 Å of each crystal mix, which for a reactive metal can take up most or all of the contact, as that may be only 11 Å thick", "the search is short and can miss the lowest arrangement, and the barriers have no image lowering or band bending", "the k-mesh is shifted to leave out the zone's centre, so states at a band's very edge aren't sampled; a negative barrier means that the Fermi level lies in the band, and its size is rough", "VASP supplied the band edges' small steps from the k-mesh to the true extrema, and the spin–orbit shift", "in choosing the cells, any more or less O than a stoichiometric face has was priced at whichever end of the semiconductor's range of chemical potentials favours it least", "the search could add or remove outer atoms, so the element that meets the contact needn't be the one that usually ends this face"], "caution": "Some of these results are doubtful; see the notes after them.", "electron_barrier_eV": -0.32, "hole_barrier_eV": 2.82, "hse06_band_gap_eV": 2.5, "interface_energy_J_per_m2": -7.64, "interface_energy_with_no_reservoir_J_per_m2": -4.75, "values_are": "means over the cells", "cells_without_a_result": 0, "barrier_standard_error_eV": 0.27, "barrier_standard_error_is": "from the 0.27 eV by which such a contact's cells usually scatter", "chemical_potentials_against_the_elements_eV": {"Zn": -1.64, "O": -1.64, "Mg": 0.0}, "cells": [{"contact_face": "(0001)", "contact_strains_percent": [1.8, 1.8], "area_angstrom2": 27.3, "formula": "Mg18O30Zn24", "electron_barrier_eV": -0.32, "hole_barrier_eV": 2.82, "interface_energy_J_per_m2": -7.64, "rough_electron_barrier_at_the_opposite_face_eV": 0.14, "depth_of_the_deepest_atom_whose_bonding_differs_from_the_bulks_angstrom": 5.1, "k_mesh": [6, 6, 1], "largest_force_eV_per_angstrom": 0.168, "relaxation_settled": true, "thickest_mixed_layer_angstrom": 4.6, "contact_atoms": 18, "contact_atoms_over_3.6_angstrom_from_the_semiconductors": 4, "structure_from_the_learned_potential": {"lattice_angstrom": [[4.858, 2.805, 0.0], [-4.858, 2.805, 0.0], [1.648, -0.942, 36.188]], "species": ["O", "Mg", "Mg", "Mg", "O", "O", "O", "Mg", "Mg", "Mg", "O", "O", "O", "Zn", "Zn", "Zn", "Zn", "Zn", "Zn", "O", "O", "O", "Zn", "Zn", "Zn", "O", "O", "O", "Zn", "Zn", "Zn", "O", "O", "O", "Zn", "Zn", "Zn", "O", "O", "O", "Zn", "Zn", "Zn", "O", "O", "O", "Zn", "Zn", "Zn", "O", "O", "O", "Zn", "Zn", "Zn", "O", "O", "O", "Mg", "Mg", "Mg", "O", "O", "Mg", "Mg", "Mg", "Mg", "Mg", "Mg", "Mg", "Mg", "Mg"], "cartesian_positions_angstrom": [[3.192, 1.858, -14.886], [3.195, 1.855, -12.929], [1.59, 4.628, -12.895], [-0.012, 1.86, -12.895], [-1.65, 2.78, -12.298], [-0.025, 5.589, -12.302], [1.593, 2.778, -12.195], [-1.652, 2.786, -10.322], [-0.033, 5.585, -10.324], [1.59, 2.776, -10.154], [-1.612, 0.935, -9.682], [-0.07, 3.738, -9.674], [-3.273, 3.668, -9.661], [-3.265, 3.093, -7.735], [-0.554, 4.031, -7.74], [-1.145, 1.209, -7.735], [-1.62, 2.811, -5.672], [-0.003, 0.009, -5.668], [1.621, 2.815, -5.501], [1.621, 0.936, -4.934], [-1.611, 0.948, -4.925], [-0.008, 3.751, -4.932], [1.619, 0.935, -2.929], [-1.619, 0.935, -2.929], [0.0, 3.74, -2.929], [-1.619, 2.805, -2.296], [0.0, 0.0, -2.296], [1.619, 2.805, -2.296], [-1.619, 2.805, -0.316], [0.0, 0.0, -0.316], [1.619, 2.805, -0.316], [1.619, 0.935, 0.316], [-1.619, 0.935, 0.316], [0.0, 3.74, 0.316], [1.619, 0.935, 2.296], [-1.619, 0.935, 2.296], [0.0, 3.74, 2.296], [-1.619, 2.805, 2.929], [0.0, 0.0, 2.929], [1.619, 2.805, 2.929], [-1.621, 2.8, 4.897], [-0.002, -0.004, 4.897], [1.617, 2.8, 4.897], [1.618, 0.931, 5.542], [-1.621, 0.931, 5.542], [-0.002, 3.736, 5.542], [-0.004, 3.732, 7.506], [3.236, 3.731, 7.507], [-3.241, 3.732, 7.507], [1.616, 2.798, 8.161], [-0.002, 5.603, 8.162], [-1.622, 2.796, 8.161], [1.612, 2.794, 10.108], [0.002, 5.598, 10.109], [-1.621, 2.788, 10.108], [3.236, 3.717, 10.801], [-0.012, 3.734, 10.804], [-3.231, 3.734, 10.802], [-1.623, 0.966, 12.749], [-3.275, 3.708, 12.75], [0.031, 3.709, 12.756], [1.618, 4.665, 13.371], [-0.002, 1.856, 13.371], [1.618, 4.655, 15.347], [0.002, 1.857, 15.347], [-1.616, 4.656, 15.396], [0.008, 5.61, 17.848], [1.631, 2.777, 17.851], [-1.633, 2.767, 17.846], [1.565, 4.623, 20.531], [-1.594, 4.628, 20.527], [-0.009, 1.897, 20.531]]}, "structure_relaxed_in_r2scan": {"lattice_angstrom": [[4.858, 2.805, 0.0], [-4.858, 2.805, 0.0], [1.63, -0.922, 36.129]], "species": ["O", "Mg", "Mg", "Mg", "O", "O", "O", "Mg", "Mg", "Mg", "O", "O", "O", "Zn", "Zn", "Zn", "Zn", "Zn", "Zn", "O", "O", "O", "Zn", "Zn", "Zn", "O", "O", "O", "Zn", "Zn", "Zn", "O", "O", "O", "Zn", "Zn", "Zn", "O", "O", "O", "Zn", "Zn", "Zn", "O", "O", "O", "Zn", "Zn", "Zn", "O", "O", "O", "Zn", "Zn", "Zn", "O", "O", "O", "Mg", "Mg", "Mg", "O", "O", "Mg", "Mg", "Mg", "Mg", "Mg", "Mg", "Mg", "Mg", "Mg"], "cartesian_positions_angstrom": [[3.2, 1.798, -14.833], [3.201, 1.813, -12.877], [1.584, 4.621, -12.858], [-0.042, 1.815, -12.886], [-1.651, 2.744, -12.215], [-0.035, 5.564, -12.22], [1.572, 2.747, -12.223], [-1.627, 2.74, -10.228], [-0.032, 5.577, -10.229], [1.569, 2.739, -10.233], [-1.667, 0.872, -9.632], [-0.028, 3.709, -9.644], [-3.249, 3.674, -9.638], [-2.892, 3.45, -7.697], [0.064, 4.073, -7.678], [-2.016, 0.6, -7.7], [-1.64, 2.799, -5.625], [-0.035, -0.002, -5.629], [1.574, 2.799, -5.649], [1.569, 0.946, -4.91], [-1.637, 0.941, -4.912], [-0.032, 3.721, -4.898], [1.619, 0.935, -2.929], [-1.619, 0.935, -2.929], [0.0, 3.74, -2.929], [-1.619, 2.805, -2.296], [0.0, 0.0, -2.296], [1.619, 2.805, -2.296], [-1.619, 2.805, -0.316], [0.0, 0.0, -0.316], [1.619, 2.805, -0.316], [1.619, 0.935, 0.316], [-1.619, 0.935, 0.316], [0.0, 3.74, 0.316], [1.619, 0.935, 2.296], [-1.619, 0.935, 2.296], [0.0, 3.74, 2.296], [-1.619, 2.805, 2.929], [0.0, 0.0, 2.929], [1.619, 2.805, 2.929], [-1.62, 2.802, 4.9], [-0.001, -0.003, 4.9], [1.618, 2.802, 4.9], [1.619, 0.932, 5.544], [-1.62, 0.932, 5.543], [-0.001, 3.737, 5.543], [-0.001, 3.736, 7.51], [3.238, 3.735, 7.51], [-3.239, 3.736, 7.51], [1.618, 2.801, 8.161], [-0.0, 5.606, 8.162], [-1.62, 2.8, 8.161], [1.618, 2.8, 10.119], [0.002, 5.605, 10.119], [-1.62, 2.797, 10.119], [3.239, 3.728, 10.798], [-0.006, 3.737, 10.798], [-3.234, 3.738, 10.797], [-1.618, 0.951, 12.758], [-3.256, 3.723, 12.757], [0.02, 3.723, 12.758], [1.621, 4.669, 13.365], [0.002, 1.863, 13.367], [1.621, 4.661, 15.346], [0.004, 1.862, 15.348], [-1.619, 4.666, 15.42], [0.006, 5.607, 17.866], [1.617, 2.773, 17.851], [-1.628, 2.763, 17.852], [1.522, 4.621, 20.5], [-1.567, 4.625, 20.487], [-0.021, 1.874, 20.49]]}}], "notes_on_the_results": {"notes": ["in cell 1 the two interfaces together hold much more O than the semiconductor's formula gives, as the search could add and remove atoms; a real contact with less O to draw on could have another barrier", "at electron barriers under 0.37 eV the Fermi level is inside r²SCAN's own conduction band, whose electrons may hold the barrier up", "in its cell the two crystals have mixed, so the interface isn't abrupt: the barrier there is that of the mixed layer found, and not of the contact's own crystal and face, and the interface energy includes the heat of that reaction, as far as this thin cell and short search let it go", "the search could add or remove atoms at the chemical potentials given, as if from a reservoir, and the interface energy includes what that gained; had the two crystals been their only source, with pure elements left over, the same cells would give −4.75 J/m², or less if those elements reacted in turn"]}, "run_times": ["structure search with the learned potential PET-MAD, 2 runs (72 to 164 atoms): 345 to 774 s each on 16 vCPUs (AMD EPYC).", "r²SCAN relaxation in our DFT code (72 atoms): 269 s on 16 vCPUs (Intel Xeon).", "r²SCAN single point in our DFT code (72 atoms): 222 s on 16 vCPUs (Intel Xeon)."]}